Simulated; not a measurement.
{"material": "P6₃/mmc Hf(0001) on Pm-3m RuAl(111)", "family": "joints between two conductors", "design": {"substrate": "RuAl", "film": "Hf", "fit": 1}, "method": "One abrupt interface between two stoichiometric slabs in vacuum, at 0 K, with the film strained to the substrate. Indices are on the axes of each space group's standard setting. Each crystal was relaxed beforehand in r²SCAN+rVV10 in VASP. The learned potential PET-MAD ranked its faces and endings, and with D3 chose the arrangement, and but for magnetic metals and some other magnets set the film's thinning and inner displacements and each slab's far face, which DFT holds as they are. r²SCAN+rVV10 in our DFT code (PAW, 480 eV, dipole correction) relaxed up to 6 Å on each side of the interface, and the same atoms of each slab alone, for up to three pairs of endings. The values are those of the pair with the highest work of separation less the cost of its two cuts, which is the potential's less what the bare slabs gain in DFT.", "check_against_measurements": {"summary": "The works were compared with published values for 30 pairs. The 6 pairs of solid elements, whose values rest on estimated surface energies, were 0.27 J/m² off (root mean square), but the 24 of a metal on a carbide, nitride or boride, mostly measured as liquid drops and then raised by 28% (the median by which the solid metals' calculated surface energies exceed their liquids' measured surface tensions), were 1.3 J/m² too high on average, and their differences hardly beat predicting none (1.15 against 1.26 J/m²). The work functions of 41 faces, nearly all of elements, were 0.31 eV off, and 0.11 eV too low on average. Works between other compounds, and the distance, are unchecked. About a fifth of the library was added after this comparison: most of its magnets, ordered alloys and semimetals, every crystal of over 24 atoms, and those with Pr, Nd or a noble gas.", "properties": {"work of separation": {"bar": "missed, with an error in a change of 1.18 J/m², against a bar of 0.45 and 1.44 for predicting no change", "least_change_taken_as_resolved": "1.45 J/m²"}, "contact potential": {"bar": "missed, with an error in a change of 0.41 eV, against a bar of 0.30 and 0.82 for predicting no change", "least_change_taken_as_resolved": "0.45 eV"}}}, "warnings": ["Nothing tests how far the two crystals would react in time, or whether this interface could be grown. Other faces, endings or oxygen contents can give very different values."], "substrate": {"formula": "RuAl", "space_group": "Pm-3m", "lattice_lengths_A": [2.979, 2.979, 2.979], "face": "(111)", "cells_in_the_ending": 1, "outer_planes_before_relaxing": "Ru, Al at 0.9 Å, Ru at 1.7 Å, Al at 2.6 Å", "on_the_relaxed_bare_face": "each element's outermost atom lies at a depth of 0.0 Å for Ru and 0.7 Å for Al", "bare_work_function_eV": 4.51}, "film": {"formula": "Hf", "space_group": "P6_3/mmc", "lattice_lengths_A": [3.183, 3.183, 5.022], "face": "(0001)", "cells_in_the_ending": 1, "outer_planes_before_relaxing": "Hf, Hf at 2.5 Å", "note": "The lattice lengths are the unstrained crystal's, and the bare levels the strained film's.", "bare_work_function_eV": 4.62}, "fit": "7 cells of Hf(0001) on 4 of RuAl(111), with [1-540] along [10-1], in 61.5 Å² and 91 atoms; the film is strained by +0.1% and +0.1% in the plane and +0.0% along its normal", "values": {"work_of_separation_J_per_m2": 5.69, "shortest_distance_across_A": 2.34, "contact_potential_eV": 0.11}, "standard_errors": {}, "definitions": {"work_of_separation_J_per_m2": "The energy to part the interface into two relaxed slabs, with the film still strained.", "shortest_distance_across_A": "The shortest distance between an atom of the substrate and one of the film.", "contact_potential_eV": "The film's work function less the substrate's, on the bare faces that join."}, "search": ["the learned potential PET-MAD, with D3's dispersion, relaxed 32 placings of 2 pairs of endings, and has a work of separation of 5.73 J/m² for this one", "RuAl ends, before relaxing and in one cell of its face, in Ru, Al at 0.9 Å, Ru at 1.7 Å, Al at 2.6 Å", "Hf ends, before relaxing and in one cell of its face, in Hf, Hf at 2.5 Å"], "other_endings": ["in the same DFT with RuAl ending in Al, Ru at 0.9 Å, Al at 1.7 Å, Ru at 2.6 Å, which ranks 1.50 J/m² behind: contact potential −0.03 eV and work of separation 4.18 J/m², with a bare work function of 4.65 eV for RuAl and Hf–Al nearest across (its joined cell's furthest atom, of Hf, moved 0.53 Å)"], "bonding": "shortest distance across 2.34 Å (Hf–Ru, the film's atom first); contacts within 1.17 times their covalent radii and 0.7 Å of both atoms' shortest: Hf–Ru 30.9 per nm² at 2.34–3.04 Å, Hf–Al 9.8 per nm² at 2.88–2.95 Å", "structure": {"cell_A": [[8.425, 0.0, 0.0], [-4.212, 7.296, 0.0], [0.0, 0.0, 35.84]], "symbols": "Al Ru Al Ru Al Ru Al Ru Al Ru Al Ru Al Ru Al Ru Al Ru Al Ru Al Ru Al Ru Al Ru Al Ru Al Ru Al Ru Al Ru Al Ru Al Ru Al Ru Al Ru Al Ru Al Ru Al Ru Al Ru Al Ru Al Ru Al Ru Hf Hf Hf Hf Hf Hf Hf Hf Hf Hf Hf Hf Hf Hf Hf Hf Hf Hf Hf Hf Hf Hf Hf Hf Hf Hf Hf Hf Hf Hf Hf Hf Hf Hf Hf", "substrate_atoms": 56, "positions_from_the_learned_potential_A": [[2.11, 1.21, 6.51], [6.32, 3.65, 7.21], [0.0, 2.43, 8.12], [2.11, 1.22, 8.98], [6.32, 3.65, 9.82], [0.0, 2.43, 10.68], [2.11, 1.22, 11.53], [-2.11, 3.65, 12.39], [0.0, 2.43, 13.25], [2.11, 1.22, 14.1], [-2.11, 3.65, 14.93], [0.01, 2.43, 15.88], [2.11, 1.22, 16.57], [4.13, 7.22, 17.62], [0.0, 4.86, 6.51], [4.21, 7.29, 7.21], [-2.11, 6.08, 8.12], [-0.0, 4.86, 8.98], [4.21, 7.3, 9.82], [-2.11, 6.08, 10.68], [0.0, 4.86, 11.53], [4.21, 7.29, 12.38], [-2.1, 6.08, 13.25], [-0.0, 4.86, 14.1], [4.2, 7.29, 14.93], [-2.1, 6.09, 15.89], [-0.05, 4.85, 16.58], [6.32, 3.65, 17.59], [6.32, 1.21, 6.51], [2.11, 3.65, 7.21], [4.21, 2.43, 8.12], [6.32, 1.22, 8.98], [2.11, 3.65, 9.82], [4.21, 2.43, 10.68], [6.32, 1.22, 11.53], [2.11, 3.65, 12.38], [4.21, 2.43, 13.26], [6.32, 1.22, 14.1], [2.11, 3.66, 14.93], [4.2, 2.43, 15.89], [6.33, 1.27, 16.58], [0.11, 7.27, 17.62], [4.21, 4.86, 6.51], [-0.0, 7.29, 7.21], [2.11, 6.08, 8.12], [4.21, 4.86, 8.98], [-0.0, 7.3, 9.82], [2.11, 6.08, 10.68], [4.21, 4.86, 11.53], [0.01, 7.29, 12.38], [2.11, 6.08, 13.29], [4.22, 4.86, 14.1], [0.01, 7.29, 14.93], [2.11, 6.08, 15.93], [4.26, 4.83, 16.59], [2.07, 3.76, 17.62], [3.32, 2.59, 29.33], [3.92, 0.86, 26.91], [3.32, 2.6, 24.35], [3.95, 0.87, 21.61], [3.9, 2.31, 18.63], [0.91, 4.68, 29.33], [1.52, 2.94, 26.91], [0.91, 4.68, 24.35], [1.5, 2.97, 21.6], [0.63, 5.18, 19.39], [0.31, 1.55, 29.33], [-3.3, 7.11, 26.91], [0.31, 1.55, 24.35], [-3.32, 7.08, 21.62], [0.26, 2.22, 18.63], [-1.49, 6.76, 29.33], [-0.89, 5.03, 26.91], [-1.49, 6.77, 24.35], [-0.83, 5.15, 22.0], [-2.05, 6.41, 18.62], [-2.1, 3.64, 29.33], [6.93, 1.9, 26.91], [-2.09, 3.64, 24.35], [7.0, 1.8, 21.99], [-2.11, 3.65, 19.97], [5.73, 0.51, 29.33], [2.12, 6.07, 26.91], [5.73, 0.51, 24.35], [2.11, 6.07, 21.92], [6.28, 0.51, 19.38], [3.92, 5.72, 29.33], [4.52, 3.98, 26.91], [3.92, 5.72, 24.35], [4.39, 3.98, 22.0], [3.62, 5.25, 19.39]], "relaxed_positions_A": [[2.11, 1.21, 6.51], [6.32, 3.65, 7.21], [0.0, 2.43, 8.12], [2.11, 1.22, 8.98], [6.32, 3.65, 9.82], [0.0, 2.43, 10.68], [2.11, 1.22, 11.53], [-2.11, 3.65, 12.41], [-0.0, 2.44, 13.26], [2.11, 1.22, 14.12], [-2.1, 3.65, 14.95], [0.02, 2.43, 15.91], [2.1, 1.22, 16.62], [4.15, 7.19, 17.58], [0.0, 4.86, 6.51], [4.21, 7.29, 7.21], [-2.11, 6.08, 8.12], [-0.0, 4.86, 8.98], [4.21, 7.3, 9.82], [-2.11, 6.08, 10.68], [0.0, 4.86, 11.53], [4.2, 7.3, 12.4], [-2.11, 6.09, 13.26], [-0.0, 4.87, 14.12], [4.2, 7.3, 14.93], [-2.11, 6.11, 15.9], [-0.07, 4.86, 16.62], [6.33, 3.64, 17.58], [6.32, 1.21, 6.51], [2.11, 3.65, 7.21], [4.21, 2.43, 8.12], [6.32, 1.22, 8.98], [2.11, 3.65, 9.82], [4.21, 2.43, 10.68], [6.32, 1.22, 11.53], [2.1, 3.66, 12.39], [4.21, 2.44, 13.26], [6.32, 1.23, 14.12], [2.1, 3.65, 14.92], [4.2, 2.42, 15.9], [6.35, 1.28, 16.61], [0.11, 7.3, 17.58], [4.21, 4.86, 6.51], [0.0, 7.29, 7.21], [2.11, 6.08, 8.12], [4.21, 4.86, 8.98], [-0.0, 7.3, 9.82], [2.11, 6.08, 10.68], [4.21, 4.86, 11.53], [0.0, 7.3, 12.39], [2.1, 6.09, 13.31], [4.21, 4.87, 14.12], [0.02, 7.29, 14.93], [2.12, 6.08, 16.03], [4.28, 4.8, 16.62], [2.07, 3.77, 17.58], [3.31, 2.57, 29.33], [3.91, 0.84, 26.91], [3.31, 2.58, 24.35], [3.93, 0.84, 21.71], [3.83, 2.34, 18.73], [0.9, 4.66, 29.33], [1.5, 2.92, 26.91], [0.9, 4.66, 24.35], [1.49, 2.94, 21.74], [0.67, 5.1, 19.39], [0.3, 1.53, 29.33], [-3.31, 7.09, 26.91], [0.3, 1.53, 24.35], [-3.3, 7.07, 21.72], [0.28, 2.14, 18.71], [-1.51, 6.74, 29.33], [-0.91, 5.0, 26.91], [-1.51, 6.74, 24.35], [-0.84, 5.12, 21.99], [-1.98, 6.45, 18.73], [-2.11, 3.61, 29.33], [6.92, 1.88, 26.91], [-2.11, 3.62, 24.35], [6.99, 1.76, 21.98], [-2.09, 3.63, 19.92], [5.71, 0.49, 29.33], [2.1, 6.05, 26.91], [5.71, 0.49, 24.35], [2.1, 6.06, 21.93], [6.22, 0.5, 19.38], [3.91, 5.7, 29.33], [4.51, 3.96, 26.91], [3.91, 5.7, 24.35], [4.38, 3.94, 21.98], [3.69, 5.29, 19.39]], "largest_force_eV_per_A": 0.03}, "run_times": ["structure search with the learned potential PET-MAD and D3 (91 atoms): 142 s on 16 vCPUs (AMD EPYC).", "r²SCAN+rVV10 relaxation of a slab in our DFT code, 5 runs (35 to 91 atoms): 38 to 153 s each on 16 vCPUs (AMD EPYC).", "r²SCAN+rVV10 single point of a slab in our DFT code, 5 runs (35 to 91 atoms): 72 to 545 s each on 16 vCPUs (AMD EPYC)."]}